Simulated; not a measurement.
{"formula": "Sm3ONSe2", "space_group": "C2/m", "property": "effective masses", "method": {"name": "r²SCAN without spin–orbit coupling or phonons, as the bare bands' conductivity masses, averaged over each edge's carriers at 300 K", "program": "Our DFT code and BoltzTraP2 26.3.1", "known_error": "We have no test with 4f electrons in the core, and in our tests against HSE06 with spin–orbit coupling, r²SCAN's mean masses were 8% off for the electrons of 12 semiconductors and 13% off for the holes of nine, which were mostly too light."}, "notes": ["A carrier's mass is the harmonic mean over directions.", "The distance to the next band is the least at one k-point, among the states within 0.1 eV of the edge.", "Real 4f levels, which are left out, can lie within the gap, and then take the place of a band edge.", "Coordinates of k are in the reciprocal axes of the conventional cell.", "The remaining notes are on the crystal's structure and ground state.", "Sm is calculated as trivalent, with its 4f electrons held in the core, so their moment and levels are left out. Its PAW file is pslibrary's, regenerated with an added f projector that was set by agreement with VASP.", "Sm's empty 4f level may really lie below the conduction band, and narrow the gap.", "The gap in r²SCAN is usually too narrow, unless a real 4f level lies inside it."], "caution": "Some of these results are doubtful; see the notes after them.", "structure": {"cell": {"a": 15.813, "b": 3.998, "c": 9.922, "beta": 97.81}, "sites": [["Sm", "4i", 0.046, 0, 0.261], ["Sm", "4i", 0.1962, 0, 0.6744], ["Sm", "4i", 0.3913, 0, 0.0537], ["O", "4i", 0.4639, 0, 0.8609], ["N", "4i", 0.0968, 0, 0.8118], ["Se", "4i", 0.2129, 0, 0.1503], ["Se", "4i", 0.3711, 0, 0.5269]], "relaxed_in": "r²SCAN", "starting_structure": "a calculated one from the Open Quantum Materials Database"}, "values": {"electron_mass_mₑ": 0.98, "electron_masses_by_direction_mₑ": {"along b": 0.4, "at 16° from c": 2.8, "at 16° from the normal to the bc plane": 4.5}, "electron_density_of_states_mass_mₑ": 1.7, "effective_density_of_conduction_states_at_300_K_per_cm3": 5.4e+19, "conduction_bottom_at": "zone-boundary point k = (1, 0, 0)", "distance_to_the_next_conduction_band_eV": 0.11, "hole_mass_mₑ": 1.5, "hole_masses_by_direction_mₑ": {"at 14° from a": 1.0, "along b": 1.3, "at 14° from the normal to the ab plane": 4.8}, "hole_density_of_states_mass_mₑ": 2.6, "effective_density_of_valence_states_at_300_K_per_cm3": 1e+20, "valence_top_at": "zone-boundary point k = (0, 0, 0.5)", "distance_to_the_next_valence_band_eV": 0.0}, "ground_state": {"method": "r²SCAN", "program": "our DFT code", "energy_above_hull_meV_per_atom": 2, "magnetic_order_without_4f_moments": "none"}, "notes_on_the_results": {"notes": ["HSE06 puts the valence top at zone-boundary point k = (1, 0, 0), so the holes' masses may differ from these."]}, "run_times": {"this_property": ["Our DFT code, r²SCAN single point with band energies, 5 runs (14 atoms, 36 k-points): from 12 s (bands at 64 k-points) to 34 s (bands at 320 k-points) on 16 vCPUs (Intel Xeon), summing to 2.0 min.", "Our DFT code, r²SCAN single point with band energies (14 atoms, 36 k-points, bands at 1 k-point): 21 s on 4 vCPUs (Intel Xeon).", "BoltzTraP2, band interpolation and Boltzmann transport (14 atoms, 7 bands, 570 irreducible k-points): 7 s on 4 vCPUs (Intel Xeon).", "Together these used 34 vCPU-minutes."]}}